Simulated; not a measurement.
{"formula": "CaPt2AlSi", "space_group": "I-4m2", "property": "optical response and colour of a metal", "method": {"name": "r²SCAN", "program": "dft", "known_error": "In our tests on 21 metals, its reflectance near 633 nm missed the measured one by 4 percentage points in the median, but by 19 to 28 in copper, TiN and AuAl₂, and in an earlier test by 38 in VN."}, "notes": ["The spectrum is that of independent particles, without local fields or spin–orbit coupling. The free electrons' damping isn't calculated, but taken as 0.1 eV. The transitions between bands are smeared by 0.1 eV, and their lifetimes, which would smooth peaks and dips, are left out.", "A reflectance is a flat surface's at normal incidence, and the colour is that of its mirror reflection in daylight. They and ε are means over polarisations. The film is free-standing and has that mean ε, and the sunlight is AM1.5G. The sphere is far smaller than the wavelength, and a value for a range is a mean over photon energy.", "The lowest plasmon is taken as the first energy at which ε₁ rises through zero with an ε₂ under 2, or under 5 if that zero is sharp. The strongest peak of energy loss can lie far higher. Over 8 eV ε₁ often grazes zero, so the plasmon can be many eV wide, and another zero could have counted. Its energy hasn't been tested against measurement."], "caution": "The crystal's structure or ground state is in some doubt; see the notes after the results.", "structure": {"cell": {"a": 4.106, "c": 10.823}, "sites": [["Ca", "2a", 0, 0, 0], ["Pt", "4e", 0, 0, 0.3741], ["Al", "2c", 0, 0.5, 0.25], ["Si", "2d", 0, 0.5, 0.75]], "relaxed_in": "r²SCAN", "starting_structure": "a calculated one from the Alexandria database"}, "values": {"unscreened_plasma_energy_of_free_electrons_eV": 5.95, "least_unscreened_plasma_energy_over_polarisations_eV": 4.18, "polarisation_of_plasmon_and_onset": "across c", "lowest_plasmon_eV": 15.8, "interband_onset_eV": null, "reflectance_percent": {"450 nm": 55, "550 nm": 71, "633 nm": 74, "650 nm": 74}, "permittivity_at_633_nm": {"ε1": -16, "ε2": 15}, "interband_ε2": {"0.5 eV": 72, "0.75 eV": 50, "1 eV": 21, "1.25 eV": 27, "1.5 eV": 30, "2 eV": 13, "3 eV": 5.7, "5 eV": 4.8}, "plasmonic_quality_−ε1/ε2_at_633_nm": 1.1, "colour_CIELAB": {"L*": 87, "a*": -1, "b*": 12, "C*": 12}, "sunlight_absorbed_by_an_opaque_piece_percent": 29, "daylight_through_a_10_nm_film_percent": 34, "width_of_hyperbolic_range_eV": 0.0, "absorption_of_a_small_sphere_in_water_um2_per_um3": {"400 to 700 nm": 28, "700 to 1350 nm": 3.6}, "mean_interband_ε2_from_800_to_2500_nm": 37}, "ground_state": {"method": "r²SCAN", "program": "dft", "energy_above_hull_meV_per_atom": 70, "magnetic_order": "none"}, "notes_on_the_results": {"notes": ["The free electrons' plasma energy is 5.95 eV (6.7 across c and 4.2 along c). The plasmon is given for light polarised across c, where the crystal conducts best. That polarisation's ε₁ first rises through zero at 3.38 eV, but with an ε₂ of 5.6 that is too damped to count as a plasmon. The lowest zero that is sharp, or has little loss, is the plasmon at 15.80 eV.", "Up to 8 eV, the mean ε₂ of the transitions between bands has local peaks of 72 at 0.5 eV, 31 at 1.4 eV and 7.2 at 3.7 eV. For light polarised across c, the ε₂ of the transitions between bands is already over 1 at 0.3 eV, the lowest energy that is looked at, so no onset is given. A clear window, in which it stays under 1 just above the plasmon, is looked for only where the plasmon lies under 5 eV.", "At 633 nm, depending on the polarisation, it reflects 72% across c and 77% along c, a contrast of 5 points.", "Between 0.5 and 5 eV, a small sphere of it in water absorbs with its most prominent peak at 3.12 eV, where its cross-section for each volume is 62 μm² per μm³ and ε is −3.3 + 4.8i for the polarisation that absorbs most. The sphere's plasmon needs ε₁ near −3.5 and a small ε₂.", "From 6.15 eV to 6.77 eV, ε₁ is negative for one polarisation and positive for another, and that is the widest of several such stretches. But to count as hyperbolic it has to be larger in size than ε₂ in both, and no such range is 0.05 eV wide. Within that stretch it comes nearest at 6.68 eV, where ε is 0.30 + 4.5i across c and −0.19 + 3.7i along c.", "The remaining notes are on the crystal's structure and ground state.", "Another structure of this formula, one from OQMD in space group P4/nmm, lies 69 meV per atom below the crystal."]}, "run_times": {"this_property": ["r²SCAN single point with independent-particle optics (5 atoms, 800 k-points, 400-point k-mesh for the optics, 72 bands, k·p interpolation between the k-points): 76 s on 4 vCPUs (Intel Xeon)."]}}